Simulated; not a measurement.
{"formula": "Mg6Ag2In", "space_group": "Immm", "property": "Bader charges", "method": {"name": "r²SCAN, with Bader's analysis of the density", "program": "our DFT code", "known_error": "In our tests on over 100 crystals, our DFT code's and VASP's mean charges of an element differed by 0.01 e in the median, and by about 0.3 e at most, in perchlorates, where our DFT code's match a calculation with all the electrons."}, "notes": ["Sites are numbered by element in the order of the structure's list, and are given only where an element's atoms differ by 0.05 e or more.", "A Bader charge is not an oxidation state: in a salt it's usually smaller, and in an alloy it also counts how the atoms share the space.", "Our own script averages the atoms' charges, and gives any maximum of the density on a bond between two like atoms of a non-metal or metalloid to those atoms.", "Electrons between the atoms, as in an electride, count as an atom's unless the density has a maximum there."], "values": {"mean_charges_e": {"Mg": 1.34, "Ag": -2.67, "In": -2.72}, "charges_of_unlike_sites_e": {"Mg1": 1.31, "Mg2": 1.32, "Mg3": 1.4, "Ag1": -2.49, "Ag2": -2.85, "In1": -1.67, "In2": -3.77}, "mean_basin_volumes_Å3": {"Mg": 9.5, "Ag": 42.1, "In": 51.8}}, "structure": {"cell": {"a": 8.543, "b": 9.031, "c": 10.016}, "sites": [["Mg", "8l", 0, 0.2054, 0.1655], ["Mg", "8m", 0.302, 0, 0.25], ["Mg", "8n", 0.3117, 0.2905, 0], ["Ag", "4e", 0.1671, 0, 0], ["Ag", "4i", 0, 0, 0.3624], ["In", "2b", 0, 0.5, 0.5], ["In", "2d", 0.5, 0, 0.5]], "relaxed_in": "r²SCAN", "starting_structure": "a calculated one from the Alexandria database"}, "ground_state": {"method": "r²SCAN", "program": "our DFT code", "energy_above_hull_meV_per_atom": 41, "magnetic_order": "none"}, "run_times": {"this_property": ["Our DFT code, r²SCAN single point with Bader charges (18 atoms, 256 k-points): 20 s on 16 vCPUs (Intel Xeon)."]}}